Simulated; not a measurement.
{"material": "amorphous SiO₂/largely crystalline HfO₂ with an oxide layer of Sm, at 10.9×10¹⁴ cations/cm²", "family": "thinner and thicker dipole layers between amorphous silica and largely crystalline hafnia", "design": {"dopant": "Sm", "codopant": null, "share": 50, "cations": 12}, "added_cations_1e14_per_cm2": {"Sm": 10.88}, "method": "Learned potentials made this structure. NEP89 quenched the two films, and PET-MAD relaxed them, and then, with every mass set to 25 u, melted the middle of the stack at 5000 K, held it at 3200 K for 4.5 ps, cooled it to 1400 K in 9 ps and then to 100 K, and relaxed it. r²SCAN in our DFT code at 500 eV (PAW, Γ point, dipole correction) then relaxed it for up to 12 steps, towards 0.12 eV/Å. Atoms tagged 0 stayed where the potentials put them, and those tagged 2 moved as one body. The undoped stacks' and crystalline oxides' values were calculated beforehand in our DFT code, with the same PAW files. A threshold shift is the vacuum step of a blank, which is the same stack with a layer of HfO₂, less this stack's. The learned potential is poor for open 4f shells, so it melted Y in place of Sm, and only the DFT relaxation tells the two apart. There Sm is trivalent, with its 4f electrons held in the core, so their levels are left out of the gap. The blank's layer has as many cations as this one. What HSE06 adds to the blank is taken from a blank with eight. No cell was tested for whether bonds still join the silica to the hafnia.", "check_against_measurements": "At this dose the method failed its check. With La, Al and Y, mean shifts from the blank were 0.37 V off, where predicting no shift gives 0.29, though the three came out in the measured order. From the stack with no layer, which wasn't the check's zero, they were 0.20 V off. The measured values were interpolated or scaled from other doses, and the other elements and quantities are unchecked at this one. No measured shift was compared for Sm.", "limits": "There is no silicon channel, gate metal or fixed charge, and the layer was put at the interface by hand. The potentials have no explicit long-range electrostatics. PET-MAD's energies favour large dipoles more than r²SCAN's do, so it probably exaggerates differences between layers. The slab's free faces can set its gap. The melt's height is fixed by an assumed volume for each oxide, which the added thickness mostly repeats.", "note": "This is one small glass. Its step scatters from glass to glass by 0.6 to 1.2 V, depending on the layer, so only the mean of many is a prediction. A state's shares are as our DFT code divides it among the atoms, and another division would give other shares.", "caution": "Some of these results are doubtful; see the notes after them.", "zero_of_the_shifts": "The blank only adds HfO₂ to HfO₂, which should shift nothing, yet its vacuum step lies 0.41 ± 0.05 V from that of the stack with no layer, for an unknown cause. So the zero of these shifts is unsure by about that much, and those from the blank were mostly more negative than the measured ones.", "threshold_shift_of_all_cells_V": {"mean": -0.687, "standard_error": 0.083, "cells": 125, "mean_from_the_stack_with_no_layer": -0.275}, "r2SCAN": {"vacuum_step_hafnia_less_silica_eV": -1.759, "slab_gap_eV": 3.634, "highest_filled_state_shares": {"O": 0.94, "Si": 0.03, "Hf": 0.01, "Sm": 0.03}, "lowest_empty_state_shares": {"O": 0.39, "Si": 0.0, "Hf": 0.61, "Sm": 0.0}, "threshold_shift_V": -0.08, "largest_force_left_eV_per_angstrom": 0.278, "dopants": {"Sm": {"effective_coordination_number": 5.3, "oxygen_bond_angstrom": 2.333, "share_of_its_oxygens_on_Si": 0.54, "share_of_its_oxygens_on_Hf": 0.44}}, "Si_O_Si_bridges": 38, "oxygens_on_one_Si": 20, "O_O_bonds": 0}, "structure_from_the_learned_potentials": {"cell_angstrom": [10.5, 10.5, 31.0], "elements": "O O O O O Si Si O O O O O O O Si O O Si O O O Si Si Si Si O O Si O O O Si O Si O O O O O O O Si O O O Si O Si O O Si Si O O Si O Si O O Si Si O O O Si O Si O O Si O Si O O O O Hf Hf O Hf Hf O O O O O O O O Hf O O Hf Hf O Hf O Hf Hf O O O Hf O Hf Hf O Hf O Hf O O O O Hf O Hf Hf O Hf O Hf O Hf O O O O O O O O O O O O O O O Hf Hf Hf O O Sm Sm Sm O O Sm O O O Sm O O O Sm O O Sm Sm O O Sm Sm O O Sm O O Sm O O", "tags": "000100001100000111100001011101001111100100100110101111101101001110011110211212212211111222212122211111211222112122121222111211122212112221212112111111111111111111111111111111", "positions_angstrom": [[8.595, 2.858, 5.335], [7.49, 2.323, 7.645], [4.572, 2.184, 7.929], [4.458, 6.321, 14.103], [8.938, 7.068, 8.586], [7.246, 3.088, 6.236], [4.482, 1.883, 6.34], [7.182, 4.684, 6.518], [10.13, 3.801, 11.707], [3.049, 1.168, 9.66], [0.291, 10.341, 7.999], [3.583, 8.041, 5.883], [9.866, 8.601, 6.293], [5.073, 6.066, 6.447], [10.054, 2.414, 5.937], [6.022, 3.435, 14.598], [0.477, 6.208, 12.598], [4.036, 2.552, 9.444], [6.5, 3.447, 17.591], [5.875, 2.416, 5.656], [7.478, 7.368, 6.484], [3.532, 6.531, 6.487], [8.811, 2.454, 8.567], [4.079, 7.51, 13.055], [6.568, 6.095, 7.021], [8.573, 3.656, 9.594], [2.028, 9.451, 10.603], [0.375, 3.232, 15.868], [2.935, 6.519, 8.007], [2.503, 4.592, 12.54], [10.207, 0.818, 5.599], [3.209, 9.513, 6.47], [3.99, 8.84, 13.984], [0.654, 9.672, 11.472], [0.168, 8.769, 12.805], [9.467, 3.98, 15.595], [9.005, 1.142, 9.479], [2.65, 5.409, 5.673], [6.499, 6.269, 8.642], [3.416, 4.104, 9.668], [4.184, 0.282, 6.095], [2.167, 3.931, 6.214], [1.553, 5.834, 10.213], [8.343, 9.506, 8.112], [10.048, 2.59, 7.547], [7.708, 6.775, 9.641], [6.889, 8.865, 14.401], [9.527, 10.202, 9.009], [7.595, 3.815, 12.264], [0.786, 3.398, 5.511], [1.86, 5.9, 11.849], [5.981, 4.919, 17.079], [9.969, 9.459, 10.374], [4.641, 9.469, 10.123], [10.44, 7.301, 13.655], [2.064, 4.099, 7.848], [3.199, 10.017, 9.589], [8.256, 0.506, 13.416], [1.741, 9.798, 5.875], [8.698, 4.237, 11.116], [8.673, 8.107, 7.317], [3.147, 9.31, 8.073], [8.289, 5.825, 10.804], [5.29, 7.646, 11.98], [5.829, 8.817, 11.013], [3.262, 2.797, 5.809], [2.335, 5.307, 8.919], [7.08, 8.149, 10.236], [5.145, 2.429, 10.582], [6.904, 10.149, 13.468], [6.404, 10.036, 11.91], [0.245, 10.005, 6.409], [3.891, 2.744, 25.599], [10.404, 9.736, 22.021], [4.979, 1.003, 19.713], [1.45, 2.743, 25.659], [9.154, 0.954, 21.457], [2.599, 4.493, 25.233], [9.099, 7.992, 23.645], [1.526, 8.474, 16.638], [0.01, 6.242, 24.135], [9.14, 9.748, 25.595], [7.169, 4.893, 20.913], [2.089, 4.972, 20.091], [2.113, 9.711, 18.44], [4.982, 9.672, 22.038], [0.093, 0.895, 19.842], [9.139, 2.747, 25.597], [6.698, 2.745, 25.652], [2.598, 0.993, 25.232], [6.379, 0.995, 23.834], [10.309, 2.745, 21.999], [7.845, 4.494, 25.226], [3.521, 4.285, 21.446], [1.449, 9.741, 25.658], [0.012, 2.744, 24.129], [9.102, 1.001, 23.641], [1.134, 9.541, 20.146], [4.089, 0.975, 21.487], [4.7, 6.296, 21.939], [4.369, 4.873, 16.744], [8.954, 6.844, 13.987], [2.598, 7.992, 25.235], [1.378, 6.844, 18.042], [0.191, 6.389, 19.602], [5.26, 6.245, 24.125], [6.375, 4.495, 23.835], [7.846, 7.994, 25.227], [9.113, 6.619, 18.416], [9.752, 0.599, 17.72], [3.851, 0.995, 23.647], [8.028, 2.469, 20.846], [6.699, 6.245, 25.65], [3.892, 9.747, 25.604], [6.005, 6.344, 20.249], [3.85, 7.999, 23.648], [8.805, 8.327, 21.627], [7.848, 0.995, 25.224], [1.127, 0.994, 23.843], [0.014, 9.742, 24.128], [1.754, 4.077, 15.772], [8.979, 4.311, 21.498], [2.668, 2.489, 21.044], [5.261, 2.744, 24.126], [6.753, 5.757, 15.925], [2.642, 10.063, 21.309], [8.294, 10.485, 18.851], [1.125, 4.495, 23.847], [1.451, 6.242, 25.665], [3.894, 6.245, 25.601], [9.817, 6.269, 21.748], [6.699, 9.746, 25.653], [4.432, 7.762, 19.757], [1.809, 7.665, 20.771], [9.096, 4.501, 23.642], [3.847, 4.499, 23.645], [9.14, 6.244, 25.606], [5.061, 2.796, 21.951], [1.127, 7.989, 23.846], [8.264, 8.41, 18.358], [5.26, 9.746, 24.129], [3.608, 8.172, 21.56], [7.851, 10.017, 21.742], [6.376, 7.996, 23.836], [10.145, 0.161, 14.329], [4.556, 9.733, 18.214], [3.555, 0.365, 14.732], [3.598, 8.012, 16.882], [2.788, 7.192, 12.145], [5.83, 2.436, 12.563], [9.926, 8.399, 19.924], [10.022, 9.162, 17.257], [4.673, 4.571, 19.886], [1.016, 2.954, 19.625], [5.795, 0.744, 14.049], [0.734, 0.597, 12.252], [1.585, 10.187, 15.576], [6.203, 2.906, 19.805], [0.825, 7.543, 15.009], [8.696, 0.979, 16.144], [1.288, 2.72, 12.579], [8.045, 4.914, 14.326], [0.488, 2.158, 14.58], [6.472, 8.681, 17.494], [6.601, 1.758, 15.933], [5.602, 7.712, 15.611], [0.364, 2.435, 17.403], [9.987, 4.44, 19.787], [3.631, 4.293, 14.647], [4.764, 0.618, 16.562], [3.456, 2.272, 13.596], [3.407, 6.14, 18.317], [5.959, 6.024, 18.3], [7.383, 7.782, 20.267]]}, "structure_after_r2SCAN": {"cell_angstrom": [10.5, 10.5, 31.0], "elements": "O O O O O Si Si O O O O O O O Si O O Si O O O Si Si Si Si O O Si O O O Si O Si O O O O O O O Si O O O Si O Si O O Si Si O O Si O Si O O Si Si O O O Si O Si O O Si O Si O O O O Hf Hf O Hf Hf O O O O O O O O Hf O O Hf Hf O Hf O Hf Hf O O O Hf O Hf Hf O Hf O Hf O O O O Hf O Hf Hf O Hf O Hf O Hf O O O O O O O O O O O O O O O Hf Hf Hf O O Sm Sm Sm O O Sm O O O Sm O O O Sm O O Sm Sm O O Sm Sm O O Sm O O Sm O O", "tags": "000100001100000111100001011101001111100100100110101111101101001110011110211212212211111222212122211111211222112122121222111211122212112221212112111111111111111111111111111111", "positions_angstrom": [[8.595, 2.858, 5.335], [7.49, 2.323, 7.645], [4.572, 2.184, 7.929], [4.409, 6.538, 13.929], [8.938, 7.068, 8.586], [7.246, 3.088, 6.236], [4.482, 1.883, 6.34], [7.182, 4.684, 6.518], [10.488, 3.952, 11.274], [3.096, 1.235, 9.747], [0.291, 10.341, 7.999], [3.583, 8.041, 5.883], [9.866, 8.601, 6.293], [5.073, 6.066, 6.447], [10.054, 2.414, 5.937], [6.198, 3.568, 14.46], [0.283, 6.457, 12.379], [4.122, 2.566, 9.43], [6.639, 3.765, 17.372], [5.875, 2.416, 5.656], [7.478, 7.368, 6.484], [3.532, 6.531, 6.487], [8.811, 2.454, 8.567], [3.96, 7.715, 12.913], [6.568, 6.095, 7.021], [8.559, 3.697, 9.528], [2.102, 9.496, 10.546], [0.814, 3.424, 15.686], [2.935, 6.519, 8.007], [2.417, 4.869, 12.545], [10.207, 0.818, 5.599], [3.209, 9.513, 6.47], [3.909, 9.067, 13.798], [0.722, 9.79, 11.367], [0.25, 9.05, 12.776], [9.935, 4.169, 15.322], [9.005, 1.145, 9.486], [2.65, 5.409, 5.673], [6.499, 6.269, 8.642], [3.263, 4.001, 9.788], [4.184, 0.282, 6.095], [2.167, 3.931, 6.214], [1.559, 5.949, 10.142], [8.343, 9.506, 8.112], [10.048, 2.59, 7.547], [7.714, 6.794, 9.633], [6.983, 9.005, 14.28], [9.527, 10.202, 9.009], [8.032, 3.835, 12.243], [0.786, 3.398, 5.511], [1.724, 6.094, 11.785], [6.152, 5.245, 16.886], [10.01, 9.442, 10.34], [4.748, 9.615, 9.966], [10.484, 7.56, 13.54], [2.064, 4.099, 7.848], [3.256, 10.063, 9.547], [8.012, 0.896, 13.255], [1.741, 9.798, 5.875], [8.951, 4.32, 10.988], [8.673, 8.107, 7.317], [3.147, 9.31, 8.073], [8.346, 5.865, 10.777], [5.141, 7.768, 11.794], [5.845, 8.902, 10.916], [3.262, 2.797, 5.809], [2.335, 5.307, 8.919], [7.109, 8.176, 10.226], [5.335, 2.577, 10.423], [6.836, 10.288, 13.396], [6.39, 10.118, 11.828], [0.245, 10.005, 6.409], [3.701, 3.138, 25.412], [10.29, 10.117, 21.842], [4.949, 1.394, 19.544], [1.259, 3.138, 25.473], [9.075, 1.38, 21.293], [2.409, 4.887, 25.047], [8.909, 8.387, 23.458], [1.309, 8.619, 16.409], [-0.18, 6.636, 23.948], [8.95, 10.142, 25.408], [7.048, 5.297, 20.791], [1.974, 5.362, 19.96], [1.464, 10.095, 18.114], [4.834, 10.046, 21.878], [-0.045, 1.262, 19.703], [8.949, 3.141, 25.411], [6.508, 3.139, 25.466], [2.408, 1.387, 25.046], [6.189, 1.39, 23.647], [10.184, 3.139, 21.864], [7.655, 4.889, 25.04], [3.4, 4.669, 21.259], [1.259, 10.135, 25.471], [-0.178, 3.139, 23.942], [8.911, 1.395, 23.455], [0.928, 9.912, 20.014], [4.026, 1.373, 21.282], [4.572, 6.672, 21.764], [4.581, 5.233, 16.464], [9.015, 7.232, 13.996], [2.408, 8.386, 25.048], [1.204, 7.122, 17.882], [0.04, 6.728, 19.449], [5.07, 6.639, 23.938], [6.184, 4.89, 23.649], [7.655, 8.388, 25.04], [8.953, 6.887, 18.322], [10.028, 0.656, 17.351], [3.661, 1.39, 23.461], [7.948, 2.868, 20.698], [6.508, 6.64, 25.464], [3.702, 10.142, 25.418], [5.888, 6.713, 20.042], [3.66, 8.393, 23.461], [8.628, 8.715, 21.409], [7.658, 1.39, 25.038], [0.937, 1.388, 23.657], [-0.176, 10.137, 23.942], [2.114, 4.344, 16.043], [8.864, 4.697, 21.319], [2.594, 2.854, 20.842], [5.071, 3.139, 23.939], [6.956, 6.05, 15.751], [2.714, 10.439, 20.7], [8.398, 10.751, 18.394], [0.935, 4.89, 23.661], [1.261, 6.636, 25.479], [3.704, 6.639, 25.415], [9.678, 6.654, 21.584], [6.509, 10.14, 25.466], [4.262, 8.019, 19.545], [1.647, 8.074, 20.67], [8.906, 4.895, 23.456], [3.657, 4.893, 23.458], [8.95, 6.638, 25.42], [4.938, 3.201, 21.786], [0.937, 8.383, 23.659], [8.167, 8.726, 18.084], [5.07, 10.14, 23.943], [3.492, 8.523, 21.325], [7.752, 10.44, 21.473], [6.186, 8.39, 23.649], [10.151, 0.752, 13.989], [4.368, 10.068, 18.099], [3.347, 0.685, 14.545], [3.404, 8.349, 16.735], [2.623, 7.406, 12.072], [6.192, 2.443, 12.426], [9.756, 8.744, 19.717], [9.779, 9.148, 16.852], [4.536, 4.963, 19.672], [0.969, 3.278, 19.298], [5.682, 0.767, 14.042], [0.803, 0.808, 11.918], [1.221, 10.401, 15.447], [6.145, 3.314, 19.576], [1.054, 7.557, 14.759], [8.93, 1.294, 15.857], [1.892, 2.826, 11.752], [8.345, 5.13, 14.208], [1.202, 2.46, 14.357], [6.302, 9.097, 17.348], [6.669, 1.877, 15.858], [5.53, 7.923, 15.485], [0.6, 2.514, 17.118], [9.883, 4.77, 19.618], [3.769, 4.432, 14.431], [4.537, 0.999, 16.425], [3.756, 2.458, 13.13], [3.281, 6.3, 18.007], [6.06, 6.329, 18.122], [7.211, 8.178, 20.1]]}, "notes_on_the_results": {"known_limit": "Where our DFT code holds a lanthanide's 4f shell in the core, it uses pslibrary's PAW files with an added f projector. That projector was set by agreement with VASP, so a repeat in VASP isn't wholly independent. "}, "run_times": ["melt and quench of 2 cells with the learned potential PET-MAD, 64 runs (174 atoms): 2,109 to 6,602 s each on 4 vCPUs (AMD EPYC, Intel Xeon).", "r²SCAN relaxation in our DFT code, 126 runs (174 atoms): 210 to 1,578 s each on 16 vCPUs (AMD EPYC, Intel Xeon).", "HSE06 single point in our DFT code, 4 runs (174 atoms): 785 to 1,140 s each on 16 vCPUs (AMD EPYC, Intel Xeon)."]}